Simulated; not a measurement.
{"formula": "Sr6As3N", "space_group": "P2_1/c", "property": "Bader charges", "method": {"name": "r²SCAN+rVV10, with Bader's analysis of the density", "program": "our DFT code", "known_error": "In our tests on over 100 crystals, our DFT code's and VASP's mean charges of an element differed by 0.01 e in the median, and by about 0.3 e at most, in perchlorates, where our DFT code's match a calculation with all the electrons."}, "notes": ["A Bader charge is not an oxidation state: in a salt it's usually smaller, and in an alloy it also counts how the atoms share the space.", "Our own script averages the atoms' charges, and gives any maximum of the density on a bond between two like atoms of a non-metal or metalloid to those atoms."], "caution": "The crystal's structure or ground state is in some doubt; see the notes after the results.", "structure": {"cell": {"a": 7.351, "b": 7.825, "c": 12.866, "beta": 124.93}, "sites": [["Sr", "4e", 0.1516, 0.1761, 0.4422], ["Sr", "4e", 0.2633, 0.7091, 0.4349], ["Sr", "4e", 0.389, 0.0546, 0.2685], ["As", "2a", 0, 0, 0], ["As", "4e", 0.2268, 0.0718, 0.7487], ["N", "2d", 0.5, 0, 0.5]], "relaxed_in": "r²SCAN+rVV10", "starting_structure": "a calculated one from the Alexandria database"}, "values": {"mean_charges_e": {"Sr": 1.37, "As": -2.06, "N": -2.06}, "mean_basin_volumes_Å3": {"Sr": 22.0, "As": 49.1, "N": 24.1}}, "ground_state": {"method": "r²SCAN+rVV10", "program": "our DFT code", "energy_above_hull_meV_per_atom": 64, "magnetic_order": "none"}, "notes_on_the_results": {"notes": ["The remaining notes are on the crystal's structure and ground state.", "At its size, the gap in r²SCAN+rVV10 is typically 20 to 40% too narrow, by our tests, and can be under half the real one."]}, "run_times": {"this_property": ["Our DFT code, r²SCAN+rVV10 single point with Bader charges (20 atoms, 72 k-points): 23 s on 16 vCPUs (AMD EPYC)."]}}